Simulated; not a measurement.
{"material": "amorphous SiO₂/largely crystalline HfO₂ with an oxide layer of 75% V and 25% Ca", "family": "dipole layers between amorphous silica and largely crystalline hafnia", "design": {"dopant": "Ca", "codopant": "V", "share": 75}, "added_cations_1e14_per_cm2": {"Ca": 1.81, "V": 5.44}, "method": "Learned potentials made this structure. NEP89 quenched the two films, and PET-MAD relaxed them, and then, with every mass set to 25 u, melted the middle of the stack at 5000 K, held it at 3200 K for 4.5 ps, cooled it to 1400 K in 9 ps and then to 100 K, and relaxed it. r²SCAN at 500 eV (PAW, Γ point, dipole correction) then relaxed it for up to 12 steps, towards 0.12 eV/Å. Atoms tagged 0 stayed where the potentials put them, and those tagged 2 moved as one body. The undoped stacks' and crystalline oxides' values were calculated beforehand in the DFT code, with the same PAW files. A threshold shift is the vacuum step of a blank, which is the same stack with a layer of HfO₂, less this stack's.", "check_against_measurements": "This method missed its check: for six elements, differences between mean shifts were 0.32 V off, where 0.25 was allowed and predicting no change gives 0.44. That supports a large change's direction, and not its size. The other quantities are unchecked. No measured shift was compared for Ca. No measured shift was compared for V.", "limits": "There is no silicon channel, gate metal or fixed charge, and the layer was put at the interface by hand. The potentials have no explicit long-range electrostatics. PET-MAD's energies favour large dipoles more than r²SCAN's do, so it probably exaggerates differences between layers. The slab's free faces can set its gap. The melt's height is fixed by an assumed volume for each oxide, which the added thickness mostly repeats.", "note": "This is one small glass. Its step scatters from glass to glass by 0.6 to 1.2 V, depending on the layer, so only the mean of many is a prediction. A state's shares are as the DFT code divides it among the atoms, and another division would give other shares.", "zero_of_the_shifts": "The blank only adds HfO₂ to HfO₂, which should shift nothing, yet its vacuum step lies 0.26 ± 0.05 V from that of the stack with no layer, for an unknown cause. So the zero of these shifts is unsure by about that much, and those from the blank were mostly more negative than the measured ones.", "threshold_shift_of_all_cells_V": {"mean": -0.392, "standard_error": 0.072, "cells": 125, "mean_from_the_stack_with_no_layer": -0.116}, "r2SCAN": {"vacuum_step_hafnia_less_silica_eV": -1.967, "slab_gap_eV": 2.088, "highest_filled_state_shares": {"Si": 0.04, "O": 0.93, "Hf": 0.0, "Ca": 0.01, "V": 0.01}, "lowest_empty_state_shares": {"Si": 0.0, "O": 0.26, "Hf": 0.03, "Ca": 0.0, "V": 0.71}, "threshold_shift_V": 0.423, "largest_force_left_eV_per_angstrom": 0.235, "dopants": {"Ca": {"effective_coordination_number": 4.89, "oxygen_bond_angstrom": 2.375, "share_of_its_oxygens_on_Si": 0.09, "share_of_its_oxygens_on_Hf": 0.45}, "V": {"effective_coordination_number": 3.81, "oxygen_bond_angstrom": 1.715, "share_of_its_oxygens_on_Si": 0.23, "share_of_its_oxygens_on_Hf": 0.45}}, "Si_O_Si_bridges": 45, "oxygens_on_one_Si": 6, "O_O_bonds": 0}, "structure_from_the_learned_potentials": {"cell_angstrom": [10.5, 10.5, 29.0], "elements": "Si O Si Si Si O O O O Si O O Si O O O O O Si O O Si O O Si Si O Si O Si O O O O Si O O Si O Si O O O Si Si O Si Si Si O Si O O O Si O O O O O O O O Si O O O O O Si O O Hf O Hf O O O O O O Hf O O O Hf Hf O Hf O O Hf Hf Hf O O Hf O Hf O O Hf Hf Hf O Hf O O O Hf O O Hf Hf Hf O O O O O O Hf O O Hf O O O O O O O O O O Hf O O Hf Hf O O O O O Ca O V O V O O V O O V V O O O O O O O O V Ca O O", "tags": "0000100111000100000111001101100111011011100001101100001110011011110010002212121222122121222221112111211221222211221221211221112222211111121111111111111111111111111111111", "positions_angstrom": [[8.664, 9.329, 5.996], [10.185, 8.838, 5.935], [7.684, 6.596, 5.849], [7.259, 2.282, 8.275], [7.986, 8.495, 11.336], [2.057, 10.131, 5.917], [5.978, 1.662, 7.482], [2.34, 5.675, 10.857], [4.113, 7.28, 11.73], [2.742, 2.357, 8.857], [9.453, 3.037, 5.003], [3.985, 9.291, 7.393], [4.941, 5.082, 6.023], [9.471, 1.767, 11.374], [10.035, 4.465, 7.252], [1.264, 8.725, 7.981], [8.048, 9.364, 7.516], [1.68, 3.224, 8.049], [7.469, 8.053, 8.316], [4.73, 9.475, 12.905], [3.533, 7.314, 9.153], [2.199, 0.732, 11.229], [6.226, 5.941, 5.506], [8.746, 0.332, 5.386], [5.202, 4.33, 8.949], [3.724, 6.362, 10.465], [8.416, 2.32, 7.16], [8.923, 0.605, 10.395], [4.118, 3.144, 9.098], [5.539, 1.998, 5.936], [4.389, 0.881, 5.665], [0.597, 7.671, 10.253], [9.109, 7.977, 12.348], [7.862, 1.317, 9.403], [3.386, 0.126, 6.707], [1.987, 1.967, 10.218], [0.28, 5.086, 9.595], [2.026, 5.938, 5.87], [10.093, 10.181, 9.655], [5.063, 8.574, 11.62], [6.7, 3.684, 8.902], [6.88, 1.986, 5.013], [7.811, 8.13, 5.248], [4.512, 8.522, 8.694], [0.859, 4.606, 8.166], [8.037, 10.098, 11.295], [4.344, 0.501, 13.177], [1.22, 8.806, 6.36], [0.777, 6.124, 10.746], [4.94, 5.31, 10.214], [9.922, 4.499, 5.623], [8.8, 5.603, 5.227], [1.813, 5.718, 7.471], [5.887, 7.891, 8.175], [9.331, 6.523, 13.069], [5.665, 1.263, 13.745], [6.547, 8.025, 11.875], [4.932, 5.23, 7.626], [3.539, 5.602, 5.404], [2.064, 9.848, 10.354], [3.708, 1.019, 11.796], [0.9, 5.006, 5.106], [4.902, 9.266, 10.13], [0.849, 9.105, 9.532], [8.081, 7.958, 9.797], [8.014, 5.675, 13.125], [4.967, 3.49, 5.712], [1.839, 7.519, 5.617], [1.187, 0.735, 12.478], [8.409, 1.913, 5.589], [7.998, 6.759, 7.464], [3.024, 1.074, 7.95], [6.239, 5.193, 22.472], [7.351, 3.443, 22.181], [4.642, 10.474, 19.906], [10.072, 10.44, 21.984], [9.077, 7.481, 17.672], [7.681, 1.694, 23.995], [8.519, 3.308, 18.149], [4.872, 1.69, 23.947], [10.071, 3.436, 21.979], [3.575, 10.44, 23.57], [9.72, 6.823, 14.697], [2.103, 10.439, 22.178], [7.352, 10.445, 22.182], [2.147, 8.756, 18.774], [0.987, 1.69, 22.46], [5.939, 5.083, 20.297], [0.989, 8.69, 22.463], [2.43, 8.691, 23.993], [2.43, 1.693, 23.986], [8.827, 3.44, 23.568], [0.989, 5.189, 22.462], [9.805, 3.436, 19.823], [5.256, 5.338, 17.254], [0.745, 8.68, 20.348], [6.24, 8.694, 22.47], [3.444, 5.297, 19.699], [9.962, 6.987, 19.796], [8.726, 5.316, 19.687], [4.823, 10.443, 21.987], [4.82, 6.941, 19.832], [1.825, 5.079, 18.442], [8.826, 10.442, 23.57], [7.683, 5.191, 23.997], [1.968, 1.591, 18.685], [10.124, 1.691, 23.94], [4.873, 5.192, 23.946], [2.101, 6.94, 22.179], [6.236, 1.693, 22.471], [5.97, 1.704, 20.342], [0.786, 3.321, 18.417], [3.575, 6.939, 23.571], [3.573, 3.44, 23.57], [9.828, 10.417, 19.862], [10.07, 6.939, 21.98], [4.873, 8.69, 23.943], [6.562, 6.912, 18.716], [2.43, 5.19, 23.992], [6.151, 8.543, 16.657], [8.684, 1.693, 20.109], [8.829, 6.941, 23.571], [7.683, 8.697, 23.997], [0.682, 1.664, 20.323], [4.606, 3.431, 19.899], [0.684, 5.158, 20.263], [4.822, 6.941, 21.987], [10.125, 5.188, 23.936], [4.822, 3.44, 21.988], [2.102, 3.442, 22.175], [10.125, 8.686, 23.939], [6.028, 10.484, 18.458], [3.479, 8.67, 20.22], [5.991, 8.757, 20.286], [3.423, 1.738, 20.127], [7.264, 8.828, 18.508], [8.537, 10.471, 18.248], [7.351, 6.944, 22.187], [7.289, 1.62, 18.601], [7.15, 4.968, 18.39], [0.813, 10.357, 18.481], [8.723, 8.609, 20.001], [5.967, 3.266, 18.38], [0.006, 5.279, 16.86], [4.657, 6.934, 15.139], [9.273, 2.861, 15.632], [2.78, 5.134, 16.519], [10.25, 1.699, 12.999], [3.302, 10.463, 18.314], [9.355, 6.348, 16.355], [3.361, 3.305, 18.13], [4.902, 3.627, 15.265], [4.588, 7.969, 16.404], [3.337, 9.173, 16.062], [1.957, 1.426, 16.57], [6.196, 2.271, 15.1], [4.148, 4.212, 16.75], [0.039, 3.166, 13.69], [7.87, 5.418, 16.397], [7.283, 3.286, 14.403], [3.194, 0.637, 14.314], [7.196, 1.697, 16.352], [1.129, 6.995, 18.485], [9.371, 0.981, 14.188], [4.663, 1.316, 16.346], [3.277, 0.5, 16.046], [6.354, 5.495, 14.407], [3.842, 7.497, 18.012], [0.065, 5.906, 12.178]]}, "structure_after_r2SCAN": {"cell_angstrom": [10.5, 10.5, 29.0], "elements": "Si O Si Si Si O O O O Si O O Si O O O O O Si O O Si O O Si Si O Si O Si O O O O Si O O Si O Si O O O Si Si O Si Si Si O Si O O O Si O O O O O O O O Si O O O O O Si O O Hf O Hf O O O O O O Hf O O O Hf Hf O Hf O O Hf Hf Hf O O Hf O Hf O O Hf Hf Hf O Hf O O O Hf O O Hf Hf Hf O O O O O O Hf O O Hf O O O O O O O O O O Hf O O Hf Hf O O O O O Ca O V O V O O V O O V V O O O O O O O O V Ca O O", "tags": "0000100111000100000111001101100111011011100001101100001110011011110010002212121222122121222221112111211221222211221221211221112222211111121111111111111111111111111111111", "positions_angstrom": [[8.664, 9.329, 5.996], [10.185, 8.838, 5.935], [7.684, 6.596, 5.849], [7.259, 2.282, 8.275], [7.996, 8.492, 11.327], [2.057, 10.131, 5.917], [5.978, 1.662, 7.482], [2.402, 5.614, 10.8], [4.146, 7.246, 11.721], [2.748, 2.365, 8.844], [9.453, 3.037, 5.003], [3.985, 9.291, 7.393], [4.941, 5.082, 6.023], [9.573, 1.702, 11.364], [10.035, 4.465, 7.252], [1.264, 8.725, 7.981], [8.048, 9.364, 7.516], [1.68, 3.224, 8.049], [7.469, 8.053, 8.316], [4.712, 9.478, 12.86], [3.542, 7.31, 9.148], [2.296, 0.693, 11.13], [6.226, 5.941, 5.506], [8.746, 0.332, 5.386], [5.217, 4.327, 8.937], [3.768, 6.346, 10.439], [8.416, 2.32, 7.16], [8.942, 0.585, 10.382], [4.119, 3.155, 9.106], [5.539, 1.998, 5.936], [4.389, 0.881, 5.665], [0.66, 7.648, 10.246], [9.165, 7.97, 12.286], [7.883, 1.327, 9.411], [3.386, 0.126, 6.707], [1.977, 1.96, 10.196], [0.284, 5.072, 9.597], [2.026, 5.938, 5.87], [10.102, 10.134, 9.665], [5.085, 8.546, 11.612], [6.711, 3.682, 8.899], [6.88, 1.986, 5.013], [7.811, 8.13, 5.248], [4.512, 8.522, 8.694], [0.859, 4.606, 8.166], [8.032, 10.096, 11.287], [4.504, 0.562, 12.96], [1.22, 8.806, 6.36], [0.852, 6.101, 10.71], [5.001, 5.315, 10.205], [9.922, 4.499, 5.623], [8.8, 5.603, 5.227], [1.813, 5.718, 7.471], [5.887, 7.891, 8.175], [9.384, 6.48, 12.922], [5.897, 1.256, 13.395], [6.574, 8.017, 11.918], [4.932, 5.23, 7.626], [3.539, 5.602, 5.404], [2.129, 9.822, 10.261], [3.843, 1.0, 11.567], [0.9, 5.006, 5.106], [4.935, 9.242, 10.13], [0.868, 9.083, 9.519], [8.068, 7.949, 9.798], [8.09, 5.614, 12.83], [4.967, 3.49, 5.712], [1.839, 7.519, 5.617], [1.35, 0.615, 12.426], [8.409, 1.913, 5.589], [7.998, 6.759, 7.464], [3.024, 1.074, 7.95], [6.267, 4.876, 22.156], [7.378, 3.126, 21.866], [4.676, 10.169, 19.586], [10.1, 10.124, 21.668], [9.166, 7.187, 17.459], [7.709, 1.377, 23.68], [8.514, 3.037, 17.878], [4.9, 1.374, 23.632], [10.099, 3.119, 21.664], [3.602, 10.123, 23.255], [9.716, 6.73, 14.56], [2.13, 10.123, 21.863], [7.38, 10.128, 21.866], [2.172, 8.469, 18.463], [1.015, 1.373, 22.145], [5.951, 4.774, 19.992], [1.017, 8.373, 22.148], [2.458, 8.374, 23.677], [2.457, 1.376, 23.671], [8.854, 3.124, 23.253], [1.016, 4.872, 22.146], [9.816, 3.138, 19.513], [5.151, 4.977, 17.106], [0.783, 8.355, 20.032], [6.267, 8.378, 22.154], [3.448, 5.086, 19.378], [10.027, 6.674, 19.481], [8.749, 5.027, 19.407], [4.851, 10.126, 21.672], [4.818, 6.646, 19.497], [1.862, 4.721, 18.067], [8.854, 10.126, 23.255], [7.711, 4.875, 23.682], [1.997, 1.301, 18.437], [10.152, 1.374, 23.624], [4.901, 4.875, 23.63], [2.129, 6.623, 21.864], [6.264, 1.377, 22.155], [5.998, 1.377, 20.024], [0.734, 2.972, 18.038], [3.603, 6.623, 23.256], [3.6, 3.123, 23.255], [9.843, 10.104, 19.556], [10.097, 6.622, 21.664], [4.9, 8.373, 23.627], [6.576, 6.611, 18.422], [2.458, 4.873, 23.676], [6.41, 8.181, 16.319], [8.71, 1.384, 19.786], [8.856, 6.624, 23.256], [7.71, 8.38, 23.681], [0.707, 1.376, 20.027], [4.608, 3.131, 19.609], [0.726, 4.816, 19.905], [4.849, 6.624, 21.671], [10.152, 4.872, 23.621], [4.849, 3.124, 21.672], [2.13, 3.125, 21.859], [10.152, 8.369, 23.624], [6.035, 10.166, 18.102], [3.503, 8.358, 19.902], [6.024, 8.469, 19.978], [3.451, 1.399, 19.877], [7.301, 8.522, 18.231], [8.561, 10.158, 17.952], [7.379, 6.627, 21.871], [7.301, 1.307, 18.277], [7.14, 4.67, 18.131], [0.836, 10.056, 18.196], [8.768, 8.292, 19.717], [5.963, 2.947, 18.102], [0.011, 4.961, 16.554], [4.691, 6.759, 14.867], [9.639, 2.636, 15.652], [2.846, 4.505, 16.11], [10.427, 1.585, 12.946], [3.321, 10.196, 17.995], [9.354, 6.083, 16.131], [3.286, 3.039, 17.986], [5.318, 3.556, 14.943], [4.77, 7.863, 16.061], [3.831, 9.281, 15.617], [1.916, 1.116, 16.285], [6.545, 2.238, 14.73], [4.279, 3.718, 16.45], [0.288, 3.022, 13.661], [7.849, 5.22, 16.16], [7.754, 3.134, 14.129], [3.399, 0.893, 14.104], [7.273, 1.506, 16.079], [1.234, 6.682, 18.144], [9.613, 0.829, 14.153], [4.543, 1.664, 16.289], [3.404, 0.524, 15.796], [6.395, 5.428, 14.039], [3.946, 7.385, 17.606], [0.194, 5.899, 12.161]]}, "run_times": ["melt and quench of 2 cells with the learned potential PET-MAD, 64 runs (169 atoms): 3,159 to 12,857 s each on 4 vCPUs (AMD EPYC, Intel Xeon).", "r²SCAN relaxation, 128 runs (169 atoms): 112 to 1,063 s each on 16 vCPUs (AMD EPYC, Intel Xeon).", "HSE06 single point, 4 runs (169 atoms): 953 to 1,256 s each on 16 vCPUs (AMD EPYC, Intel Xeon)."]}